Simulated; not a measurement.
{"formula": "Os", "space_group": "P6_3/mmc", "property": "the elastic constants, and the bulk, shear and Young's moduli, in HSE06+D3", "method": {"name": "small strains in HSE06, starting from the crystal as relaxed in HSE06+D3", "program": "dft", "run_in": "HSE06+D3", "as_run": ["The DFT code strained the relaxed crystal in HSE06+D3. Its stresses are corrected for a coarse k-mesh by runs of r²SCAN+rVV10. r²SCAN has next to no gap there, so that correction is rough."], "in_general": "The crystal is relaxed in HSE06, with D3 dispersion if its ground state is in HSE06+D3 or has layers, chains or molecules, and strained slightly along each independent direction, in its magnetic order. Each cell's atoms are relaxed on a coarse k-mesh, and r²SCAN's change of stress on a fine one corrects for that, except in magnetic, correlated or nearly gapless insulators. The moduli are Hill's means at 0 K. The DFT code relaxes the crystal and each strained cell's atoms, and gives the stresses. Our own scripts combine them and fit the constants."}, "caution": "Some of these results are doubtful; see the notes after them.", "values": {"bulk_modulus_in_HSE06+D3_in_GPa": 488, "shear_modulus_in_HSE06+D3_in_GPa": 329, "Young's_modulus_in_HSE06+D3_in_GPa": 807}, "structure": {"cell": {"a": 2.705, "c": 4.254}, "sites": [["Os", "2c", "1/3", "2/3", 0.25]], "relaxed_in": "HSE06+D3", "starting_structure": "a measured one from the Crystallography Open Database"}, "notes_on_the_results": {"notes": ["The DFT code strained the relaxed crystal in HSE06+D3. Its stresses are corrected for a coarse k-mesh by runs of r²SCAN+rVV10. r²SCAN has next to no gap there, so that correction is rough.", "Elastic constants in GPa (atoms relaxed under strains of about 2%, x along a and y in the plane of a and b): C₁₁ = 900, C₁₂ = 264, C₁₃ = 260, C₃₃ = 1030, C₄₄ = 325.", "A polycrystal, by Hill's mean: bulk modulus 488 GPa, shear modulus 329 GPa, Young's modulus 807 GPa, Poisson's ratio 0.22.", "With 2,560 k-points on the coarse mesh in place of 2,025, the bulk and shear moduli are 488 and 332 GPa, and single strains' stiffnesses move by up to 2%.", "Held at the hybrid's lattice and not its own, and with its atoms relaxed, r²SCAN+rVV10 gives a bulk modulus of 512 GPa and a shear modulus of 319 GPa."], "on_the_method": {"caveats": ["With 2,560 k-points on the coarse mesh in place of 2,025, the bulk and shear moduli are 488 and 332 GPa, and single strains' stiffnesses move by up to 2%."]}}, "run_times": {"this_calculation": ["r²SCAN+rVV10 relaxation in a fixed cell for the elastic constants, 5 runs (2 atoms, 17,100 k-points): from 3 s (1 step) to 77 s (3 steps) on 16 vCPUs, summing to 2.0 min.", "HSE06+D3 relaxation in a fixed cell for the elastic constants, 4 runs (2 atoms, 2,025 k-points): from 24 s (1 step) to 7.8 min (3 steps) on 16 vCPUs, summing to 11 min.", "r²SCAN+rVV10 single point for the elastic constants, 10 runs (2 atoms): from 3 s (2,560 k-points) to 16 s (17,100 k-points) on 4 vCPUs (Intel Xeon), summing to 94 s.", "r²SCAN+rVV10 single point for the elastic constants, 2 runs (2 atoms, 17,100 k-points): 21 to 44 s each on 16 vCPUs (Intel Xeon).", "HSE06+D3 single point for the elastic constants, 4 runs (2 atoms, 2,560 k-points): 40 s to 2.8 min each on 16 vCPUs, summing to 6.8 min.", "Together these used 5.6 vCPU-hours."]}}